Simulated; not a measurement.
{"formula": "YNiAl", "space_group": "P-62m", "property": "relaxed structure and ground state", "method": {"name": "LDA", "program": "dft", "in_general": "The crystal is relaxed with density functional theory in a plane-wave PAW code, using LDA, the local density approximation, with spin. DFT starts from a learned potential's guess (PET-MAD or PET-OMat) where that lies near the starting structure, and from the starting structure too where the guess goes far. A few collinear magnetic orders are tried wherever a moment survives, and the relaxation keeps the starting symmetry unless such an order lowers it. All this is at 0 K, for perfectly ordered crystals, without zero-point energy, spin–orbit coupling, a Hubbard U or long-range dispersion forces.", "caveats": ["Its PAW files were made for PBE, and in tests two programs' LDA formation energies typically differed by 0.01 eV per atom, and by 0.02 in oxides."]}, "values": {"volume_Å3_per_atom": 17.06, "density_g_per_cm3": 5.66, "formation_energy_eV_per_atom": -0.631, "band_gap_eV": 0.0, "magnetic_order": "none"}, "structure": {"cell": {"a": 6.878, "c": 3.748}, "sites": [["Y", "3f", 0.4181, 0, 0], ["Ni", "1a", 0, 0, 0], ["Ni", "2d", "1/3", "2/3", 0.5], ["Al", "3g", 0.7635, 0, 0.5]], "relaxed_in": "LDA", "starting_structure": "a calculated one from the Materials Project", "before_relaxation": {"space_group": "P-62m", "cell": {"a": 6.938, "c": 3.888}, "sites": [["Y", "3f", 0.417, 0, 0], ["Ni", "1a", 0, 0, 0], ["Ni", "2d", "1/3", "2/3", 0.5], ["Al", "3g", 0.7675, 0, 0.5]]}}, "notes_on_the_results": {"notes": ["Relaxed YNiAl: space group P-62m, 9 atoms in the primitive cell, 17.06 Å³ per atom, 5.66 g/cm³", "Neighbours: Y has 5 Ni (4 at 2.79 and 1 at 2.88 Å), 6 Al (2 at 3.03 and 4 at 3.12 Å) and 4 Y at 3.57 Å. Ni1 has 6 Al at 2.48 Å and 3 Y at 2.88 Å. Ni2 has 3 Al at 2.69 Å and 6 Y at 2.79 Å. Al has 4 Ni (2 at 2.48 and 2 at 2.69 Å), 2 Al at 2.82 Å and 6 Y (2 at 3.03 and 4 at 3.12 Å). The shortest Ni–Ni distance is 3.75 Å.", "Formation energy: −0.631 eV per atom, from hcp Y (space group P6_3/mmc), ferromagnetic fcc Ni (space group Fm-3m) and fcc Al (space group Fm-3m).", "Magnetism: no moments. No lower state came from starting with parallel or opposed spins.", "Band gap (LDA): none, so it is a metal. The density of states at the Fermi level, averaged over about 0.1 eV, is 0.84 per eV per atom."]}, "run_times": {"this_calculation": ["LDA single point, 11 runs: from 6 s (9 atoms, 250 k-points, light settings) to 23 s (18 atoms, 5×5×5 k-mesh, spin-polarised, light settings) on 4 vCPUs (AMD EPYC), summing to 2.1 min.", "LDA single point (18 atoms, 180 k-points, spin-polarised, light settings): 16 s on 16 vCPUs (AMD EPYC).", "LDA relaxation, 2 runs (9 atoms): 17 s (270 k-points, 6 steps) and 19 s (637 k-points, 5 steps) on 4 vCPUs (AMD EPYC).", "LDA single point with band energies (9 atoms, 396 k-points, bands at 148 k-points): 11 s on 4 vCPUs (AMD EPYC).", "Together these used 16 vCPU-minutes."]}}